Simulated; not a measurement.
{"formula": "Rb2YbCuCl6", "space_group": "Fm-3m", "property": "relaxed structure and formation energy", "method": {"name": "r²SCAN+rVV10", "program": "dft", "known_error": "On compounds with a large volume per atom in our tests, it missed measured formation enthalpies by 0.06 eV per atom and volumes by 1.7% on average. Its competing phases and elements may have used any of our builds. Put on one zero, their energies agreed within 0.13 meV per atom in nine of ten, but about one magnetic run in fifty ended in another state."}, "notes": ["A learned potential took the relaxation's first steps, and DFT finished it. No distortion of lower symmetry was looked for, except any that an order of spins or orbitals brings, so the crystal may be unstable against one.", "The values with spin–orbit coupling rest on a further run, with no atom moved and the spins started along c. All the others leave it out.", "The hull is built from a list of measured and predicted phases of these elements, in the same method. Most of those were relaxed by a learned potential and then loosely by DFT, which in a few left the potential's cell as it was.", "In our tests the cohesive energies of 22 transition metals missed by 0.4 eV per atom on average, and a compound carries its elements' errors in proportion.", "The states at the Fermi level are averaged over about 0.1 eV.", "The formation energy is relative to bcc Rb, fcc Yb, fcc Cu and Cl₂ molecules.", "Our list of phases has no other structure of this formula, so none was compared.", "r²SCAN+rVV10 can give a metal moments that are too large, or that the real one lacks, and can choose the wrong order."], "caution": "Some of these results are doubtful; see the notes after them.", "values": {"formation_energy_eV_per_atom": -2.082, "energy_above_hull_meV_per_atom": 0, "cohesive_energy_eV_per_atom": 3.67, "band_gap_eV": 0.0, "states_at_fermi_level_per_eV_per_atom": 0.52, "unenhanced_sommerfeld_coefficient_mJ_per_K2_per_mol_of_atoms": 1.23, "density_g_per_cm3": 3.94, "volume_Å3_per_atom": 26.12, "magnetic_order": "ferromagnetic", "kind_of_order_is_decided_in_this_method": false, "net_moment_μB_per_formula_unit": 1.0, "formation_energy_with_spin_orbit_eV_per_atom": -2.089, "band_gap_with_spin_orbit_eV": 0.0, "states_at_fermi_level_with_spin_orbit_per_eV_per_atom": 0.55, "dimensions_of_bonding": 3, "is_polar": false, "nearest_neighbours_Å": {"Cu–Cl": 2.47, "Yb–Cl": 2.61, "Rb–Cl": 3.59}, "neighbours": {"Rb": "12 Cl at 3.59 Å [RbCl₁₂ cuboctahedron]", "Yb": "6 Cl at 2.61 Å [YbCl₆ octahedron]", "Cu": "6 Cl at 2.47 Å [CuCl₆ octahedron]", "Cl": "1 Cu at 2.47 Å, 1 Yb at 2.61 Å and 4 Rb at 3.59 Å"}, "lowest_mixture_of_other_formulas": [{"formula": "RbCuCl3", "space_group": "I4/mcm", "share_of_atoms": 0.333, "formation_energy_eV_per_atom": -1.451, "structure_is_from": "the Materials Project"}, {"formula": "Rb3YbCl6", "space_group": "C2/c", "share_of_atoms": 0.333, "formation_energy_eV_per_atom": -2.414, "structure_is_by_analogy": true}, {"formula": "RbYb2Cl6", "space_group": "P-31m", "share_of_atoms": 0.3, "formation_energy_eV_per_atom": -2.623, "structure_is_by_analogy": true}, {"formula": "Cu", "share_of_atoms": 0.033}], "energy_above_that_mixture_meV_per_atom": -7}, "structure": {"cell": {"a": 10.147}, "sites": [["Rb", "8c", 0.25, 0.25, 0.25], ["Yb", "4a", 0, 0, 0], ["Cu", "4b", 0.5, 0.5, 0.5], ["Cl", "24e", 0.2568, 0, 0]], "relaxed_in": "r²SCAN+rVV10", "before_relaxation": {"source": "a guess, made by putting other elements into another crystal's structure, and relaxing or resizing it with learned potentials", "space_group": "Fm-3m", "cell": {"a": 10.192}, "sites": [["Rb", "8c", 0.25, 0.25, 0.25], ["Yb", "4a", 0, 0, 0], ["Cu", "4b", 0.5, 0.5, 0.5], ["Cl", "24e", 0.2567, 0, 0]]}}, "notes_on_the_results": {"notes": ["Through its 6 Cl, Yb shares corners with 6 Cu. Through its 6 Cl, Cu shares corners with 6 Yb. That count leaves out Rb.", "The relaxed crystal is itself among the listed phases, one built by analogy with a form of Rb₂EuCuCl₆.", "r²SCAN binds trivalent Yb too weakly, by about 0.6 eV for each Yb atom beyond its usual error, and divalent YbCl₂ by 0.4, in our tests against measurement. It also puts Yb's filled 4f levels too high, which narrows the gap of a compound of divalent Yb or closes it. r²SCAN binds monovalent Cu in halides too weakly against divalent Cu and the metal, by 0.3 to 0.5 eV for each Cu atom in our tests against measurement. So it makes the real CuCl, CuBr and CuI unstable, and halides with less Cu too stable.", "The magnetic order is undecided, since the lowest states are too close to rank with confidence.", "A distortion to a lower symmetry strains the crystal by up to 0.4% and shifts atoms by up to 0.01 Å, which is averaged out in the structure that is given.", "With an open 4f shell on Yb, the crystal may really have a gap: in our tests r²SCAN left none in NaYbS₂, to which HSE06 gave 2.2 eV."]}, "run_times": {"relaxation_and_ground_state": ["The learned potential PET-MAD, first guess at the structure, which DFT may not use (10 atoms): 13 s on 4 vCPUs (AMD EPYC).", "r²SCAN+rVV10 single point, 8 runs (10 atoms, spin-polarised): from 42 s (4×4×4 k-mesh, light settings) to 1.8 min (7×7×7 k-mesh) on 4 vCPUs (Intel Xeon), summing to 8.4 min.", "r²SCAN+rVV10 single point, 5 runs (20 atoms, spin-polarised): from 18 s (64 k-points, light settings) to 80 s (245 k-points) on 16 vCPUs, summing to 3.4 min.", "r²SCAN+rVV10 relaxation, 2 runs (spin-polarised): 73 s (10 atoms, 5×5×5 k-mesh, 6 steps) and 2.0 min (20 atoms, 72 k-points, 8 steps) on 16 vCPUs.", "r²SCAN+rVV10 single point, 6 runs (10 atoms, light settings): from 13 s (5×5×5 k-mesh, spin-polarised) to 24 s (4×4×4 k-mesh, spin-polarised) on 4 vCPUs (Intel Xeon), summing to 1.8 min.", "r²SCAN+rVV10 single point, 4 runs (20 atoms, spin-polarised): from 12 s to 22 s (both of those: 64 k-points, light settings) on 16 vCPUs, summing to 71 s.", "r²SCAN+rVV10 relaxation, 2 runs (10 atoms, spin-polarised): 18 s (7×7×7 k-mesh, 2 steps) and 31 s (175 k-points, 6 steps) on 16 vCPUs (Intel Xeon).", "r²SCAN+rVV10 single point with band energies, 3 runs (10 atoms, 7×7×7 k-mesh, spin-polarised): from 19 s (bands at 11 k-points) to 28 s (bands at 101 k-points) on 16 vCPUs (Intel Xeon), summing to 70 s.", "r²SCAN+rVV10 single point with density of states (10 atoms, 4×4×4 k-mesh, 8×8×8 k-mesh for the density of states, spin-polarised): 7 s on 16 vCPUs (AMD EPYC).", "r²SCAN+rVV10+SOC single point with density of states (10 atoms, 4×4×4 k-mesh, 8×8×8 k-mesh for the density of states): 84 s on 16 vCPUs (Intel Xeon).", "Together these used 3.7 vCPU-hours."]}}